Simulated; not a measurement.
{"formula": "BaAgCd2", "space_group": "Cmcm", "property": "electric field gradients and quadrupole couplings", "method": {"name": "r²SCAN", "program": "dft", "known_error": "In our tests on 74 crystals, 83 quadrupole couplings of various elements lay typically 10% from the measured ones, and within 25% four times in five, though small ones can be far off."}, "notes": ["The gradients are for atoms at rest. Vzz is the tensor's principal value of largest size. A coupling is the size of eQVzz/h, for the isotope's tabulated quadrupole moment Q (Stone, IAEA, INDC(NDS)-0833, 2021)."], "caution": "Some of these results are doubtful; see the notes after them.", "structure": {"cell": {"a": 4.703, "b": 11.343, "c": 8.258}, "sites": [["Ba", "4c", 0, 0.0595, 0.25], ["Ag", "4c", 0, 0.7751, 0.25], ["Cd", "8f", 0, 0.3486, 0.0603]], "relaxed_in": "r²SCAN", "starting_structure": "a calculated one from the Alexandria database"}, "values": {"sites": {"Ba": {"Vzz_1e21_V_per_m2": 5.75, "asymmetry": 0.43, "Vzz_axis": "along c", "isotope": "137Ba", "quadrupole_coupling_size_MHz": 32.8, "highest_NQR_line_MHz": 16.9}, "Ag": {"Vzz_1e21_V_per_m2": 12.0, "asymmetry": 0.39}, "Cd": {"Vzz_1e21_V_per_m2": -4.66, "asymmetry": 0.07}}}, "ground_state": {"method": "r²SCAN", "program": "dft", "energy_above_hull_meV_per_atom": 0, "magnetic_order": "none"}, "notes_on_the_results": {"notes": ["At Ag and Cd, a coarser mesh of k-points may change the gradient by up to a quarter, or by 0.04 × 10²¹ V/m² where it is small."]}, "run_times": {"this_property": ["r²SCAN single point with electric field gradients, 2 runs (8 atoms): 8 s (864 k-points) and 31 s (1,944 k-points) on 16 vCPUs."]}}